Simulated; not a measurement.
{"formula": "Sc5PdAl4", "space_group": "P4/mmm", "property": "relaxed structure and formation energy", "method": {"name": "r²SCAN", "program": "dft", "known_error": "On alloys and other crystals with few anions or none in our tests, it missed measured formation enthalpies by 0.05 eV per atom and volumes by 1.5% on average. Its competing phases and elements may have used any of our builds. Put on one zero, their energies agreed within 0.13 meV per atom in nine of ten, but about one magnetic run in fifty ended in another state."}, "notes": ["A learned potential took the relaxation's first steps, and DFT finished it. No distortion of lower symmetry was looked for, except any that an order of spins or orbitals brings, so the crystal may be unstable against one.", "The hull is built from a list of measured and predicted phases of these elements, in the same method. Most of those were relaxed by a learned potential and then loosely by DFT, which in a few left the potential's cell as it was.", "In our tests the cohesive energies of 22 transition metals missed by 0.4 eV per atom on average, and a compound carries its elements' errors in proportion.", "The states at the Fermi level are averaged over about 0.1 eV.", "A label such as Sc1 counts that element's sites, in the structure's order.", "The formation energy is relative to hcp Sc (ferromagnetic in r²SCAN, unlike the real metal; the moments lower that metal by about 40 meV per Sc atom), fcc Pd (ferromagnetic in r²SCAN, unlike the real metal; the moments lower that metal by about 10 meV per Pd atom) and fcc Al.", "Our list of phases has no other structure of this formula, so none was compared."], "values": {"formation_energy_eV_per_atom": -0.563, "energy_above_hull_meV_per_atom": 19, "cohesive_energy_eV_per_atom": 4.42, "band_gap_eV": 0.0, "states_at_fermi_level_per_eV_per_atom": 0.38, "unenhanced_sommerfeld_coefficient_mJ_per_K2_per_mol_of_atoms": 0.9, "density_g_per_cm3": 3.85, "volume_Å3_per_atom": 18.93, "magnetic_order": "none", "dimensions_of_bonding": 3, "is_polar": false, "nearest_neighbours_Å": {"Sc–Pd": 2.86, "Sc–Al": 2.92}, "neighbours": {"Sc1": "8 Al at 2.92 Å and 6 Sc at 3.37 Å", "Sc2": "8 Al at 2.92 Å and 6 Sc (5 at 3.37 and 1 at 3.40 Å)", "Sc3": "4 Pd at 2.86 Å, 4 Al at 2.93 Å and 6 Sc (1 at 3.15, 4 at 3.37 and 1 at 3.40 Å)", "Pd": "8 Sc at 2.86 Å and 2 Al at 3.28 Å", "Al1": "8 Sc at 2.92 Å [cube]", "Al2": "8 Sc (4 at 2.92 and 4 at 2.93 Å) and 1 Pd at 3.28 Å"}, "shortest_distances_of_other_pairs_Å": {"Al–Al": 3.37, "Pd–Pd": 3.37}, "lowest_mixture_of_other_formulas": [{"formula": "Sc11Pd4Al9", "space_group": "Cmmm", "share_of_atoms": 0.6, "formation_energy_eV_per_atom": -0.677, "structure_is_from": "Alexandria"}, {"formula": "ScAl", "space_group": "Pbam", "share_of_atoms": 0.25, "formation_energy_eV_per_atom": -0.479, "structure_is_from": "OQMD"}, {"formula": "Sc2Al", "space_group": "P6_3/mmc", "share_of_atoms": 0.15, "formation_energy_eV_per_atom": -0.376, "structure_is_from": "the Materials Project"}], "energy_above_that_mixture_meV_per_atom": 19}, "structure": {"cell": {"a": 3.369, "c": 16.683}, "sites": [["Sc", "1a", 0, 0, 0], ["Sc", "2g", 0, 0, 0.202], ["Sc", "2g", 0, 0, 0.4056], ["Pd", "1d", 0.5, 0.5, 0.5], ["Al", "2h", 0.5, 0.5, 0.1009], ["Al", "2h", 0.5, 0.5, 0.3032]], "relaxed_in": "r²SCAN", "before_relaxation": {"source": "a calculated one from the Alexandria database", "space_group": "P4/mmm", "cell": {"a": 3.384, "c": 16.653}, "sites": [["Sc", "1a", 0, 0, 0], ["Sc", "2g", 0, 0, 0.2018], ["Sc", "2g", 0, 0, 0.4048], ["Pd", "1d", 0.5, 0.5, 0.5], ["Al", "2h", 0.5, 0.5, 0.1008], ["Al", "2h", 0.5, 0.5, 0.3028]]}}, "notes_on_the_results": {"notes": ["The relaxed crystal is itself among the listed phases, one from Alexandria.", "No lower state came from starting with parallel or opposed spins."]}, "run_times": {"relaxation_and_ground_state": ["The learned potential PET-MAD, first guess at the structure, which DFT may not use (10 atoms): 12 s on 4 vCPUs (AMD EPYC).", "r²SCAN single point, 7 runs (10 atoms): from 9 s (256 k-points, light settings) to 23 s (50 k-points, spin-polarised) on 4 vCPUs, summing to 2.0 min.", "r²SCAN single point, 4 runs (20 atoms, 128 k-points, spin-polarised, light settings): 12 to 22 s each on 16 vCPUs (AMD EPYC), summing to 63 s.", "r²SCAN relaxation (10 atoms, 256 k-points, 5 steps): 10 s on 16 vCPUs (AMD EPYC).", "r²SCAN single point with band energies (10 atoms, 256 k-points, bands at 141 k-points): 8 s on 16 vCPUs (AMD EPYC).", "Together these used 30 vCPU-minutes."]}}